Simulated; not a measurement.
{"material": "amorphous SiO₂/largely crystalline HfO₂ with an oxide layer of 75% B and 25% Pm", "family": "dipole layers between amorphous silica and largely crystalline hafnia", "design": {"dopant": "B", "codopant": "Pm", "share": 25}, "added_cations_1e14_per_cm2": {"B": 5.44, "Pm": 1.81}, "method": "Learned potentials made this structure. NEP89 quenched the two films, and PET-MAD relaxed them, and then, with every mass set to 25 u, melted the middle of the stack at 5000 K, held it at 3200 K for 4.5 ps, cooled it to 1400 K in 9 ps and then to 100 K, and relaxed it. r²SCAN in our DFT code at 500 eV (PAW, Γ point, dipole correction) then relaxed it for up to 12 steps, towards 0.12 eV/Å. Atoms tagged 0 stayed where the potentials put them, and those tagged 2 moved as one body. The undoped stacks' and crystalline oxides' values were calculated beforehand in our DFT code, with the same PAW files. A threshold shift is the vacuum step of a blank, which is the same stack with a layer of HfO₂, less this stack's. The learned potential is poor for open 4f shells, so it melted La in place of Pm, and only the DFT relaxation tells the two apart. There Pm is trivalent, with its 4f electrons held in the core, so their levels are left out of the gap.", "check_against_measurements": "This method missed its check: for six elements, differences between mean shifts were 0.32 V off, where 0.25 was allowed and predicting no change gives 0.44. That supports a large change's direction, and not its size. The other quantities are unchecked. No measured shift was compared for B. No measured shift was compared for Pm.", "limits": "There is no silicon channel, gate metal or fixed charge, and the layer was put at the interface by hand. The potentials have no explicit long-range electrostatics. PET-MAD's energies favour large dipoles more than r²SCAN's do, so it probably exaggerates differences between layers. The slab's free faces can set its gap. The melt's height is fixed by an assumed volume for each oxide, which the added thickness mostly repeats.", "note": "This is one small glass. Its step scatters from glass to glass by 0.6 to 1.2 V, depending on the layer, so only the mean of many is a prediction. A state's shares are as our DFT code divides it among the atoms, and another division would give other shares.", "caution": "Some of these results are doubtful; see the notes after them.", "zero_of_the_shifts": "The blank only adds HfO₂ to HfO₂, which should shift nothing, yet its vacuum step lies 0.26 ± 0.05 V from that of the stack with no layer, for an unknown cause. So the zero of these shifts is unsure by about that much, and those from the blank were mostly more negative than the measured ones.", "threshold_shift_of_all_cells_V": {"mean": -0.311, "standard_error": 0.077, "cells": 128, "mean_from_the_stack_with_no_layer": -0.047}, "r2SCAN": {"vacuum_step_hafnia_less_silica_eV": -2.007, "slab_gap_eV": 3.223, "highest_filled_state_shares": {"O": 0.93, "Si": 0.0, "Hf": 0.01, "B": 0.04, "Pm": 0.02}, "lowest_empty_state_shares": {"O": 0.44, "Si": 0.0, "Hf": 0.56, "B": 0.0, "Pm": 0.0}, "threshold_shift_V": 0.717, "largest_force_left_eV_per_angstrom": 0.104, "dopants": {"B": {"effective_coordination_number": 2.91, "oxygen_bond_angstrom": 1.368, "share_of_its_oxygens_on_Si": 0.2, "share_of_its_oxygens_on_Hf": 0.53}, "Pm": {"effective_coordination_number": 4.32, "oxygen_bond_angstrom": 2.312, "share_of_its_oxygens_on_Si": 0.5, "share_of_its_oxygens_on_Hf": 0.2}}, "Si_O_Si_bridges": 45, "oxygens_on_one_Si": 6, "O_O_bonds": 0}, "structure_from_the_learned_potentials": {"cell_angstrom": [10.5, 10.5, 29.0], "elements": "O Si O Si O O O Si Si Si Si O O O O O O O Si O O O O O O O O Si Si O O O Si Si Si Si O O O O O Si O Si Si O O Si O O O Si Si Si O O Si O O O O O O O O O O Si Si O O Si O O O Hf Hf O O O O Hf Hf O O Hf O O O Hf Hf O Hf O O O O O O Hf Hf Hf O Hf Hf O O O O O O O O O Hf Hf Hf O O O O Hf Hf O O O Hf O O Hf O Hf Hf O Hf O O O O Hf O O O O O O B Pm O B O O O B O O O O B B B Pm O O", "tags": "00011100100010000111001100100010110000110000111000011111110011111011111012211122112222122111112111222211121111111112222122222211112121212212222211111111111111111111", "positions_angstrom": [[5.39, 8.342, 5.857], [2.246, 3.444, 5.94], [2.34, 6.485, 7.924], [2.023, 8.923, 11.686], [9.129, 5.228, 10.708], [7.099, 8.855, 11.986], [1.194, 2.421, 5.223], [0.856, 8.887, 6.439], [7.674, 4.834, 10.138], [4.861, 2.137, 6.555], [2.404, 6.354, 6.295], [0.125, 1.775, 7.548], [9.28, 10.068, 10.53], [1.341, 10.381, 6.001], [5.27, 7.155, 8.172], [6.27, 3.005, 6.567], [5.158, 4.375, 8.415], [3.125, 3.891, 9.86], [1.733, 1.348, 11.244], [5.596, 7.01, 13.013], [3.773, 2.955, 5.648], [7.704, 4.504, 8.451], [8.815, 10.35, 13.128], [0.436, 8.082, 14.804], [3.962, 6.274, 5.927], [1.108, 8.76, 8.036], [2.255, 8.05, 10.321], [6.443, 4.4, 7.42], [5.823, 9.786, 6.47], [7.312, 9.922, 5.881], [7.133, 0.821, 9.758], [1.628, 7.661, 5.7], [2.035, 7.873, 14.549], [6.603, 1.91, 10.821], [0.986, 2.712, 8.528], [5.941, 8.342, 9.028], [6.418, 5.698, 6.428], [5.719, 9.681, 8.099], [2.562, 10.445, 11.418], [0.454, 9.027, 12.09], [4.353, 1.982, 8.106], [0.433, 1.247, 6.044], [5.031, 0.62, 5.997], [8.786, 10.09, 6.434], [9.934, 10.273, 11.972], [5.231, 8.168, 10.474], [3.817, 4.789, 12.284], [1.553, 7.498, 8.938], [9.752, 8.802, 6.171], [9.444, 0.815, 5.582], [1.853, 4.984, 5.605], [2.682, 4.113, 11.425], [0.139, 5.18, 10.164], [6.209, 7.506, 11.626], [0.287, 1.136, 11.942], [2.389, 2.606, 12.003], [7.19, 10.204, 12.913], [6.74, 6.056, 10.802], [0.121, 3.906, 9.175], [8.699, 10.322, 8.049], [7.518, 8.51, 9.36], [7.318, 3.393, 10.858], [9.254, 7.097, 13.353], [0.302, 6.606, 9.427], [1.559, 1.7, 9.668], [2.088, 3.343, 7.539], [1.292, 4.97, 11.278], [8.105, 10.044, 9.474], [4.404, 3.166, 9.215], [5.095, 2.394, 10.479], [6.699, 1.14, 12.238], [5.295, 6.881, 6.57], [2.968, 2.5, 18.003], [7.806, 0.498, 23.773], [7.478, 9.248, 21.96], [2.142, 5.734, 19.568], [1.875, 3.618, 16.816], [7.871, 5.174, 13.384], [10.246, 0.503, 23.722], [4.949, 9.255, 21.764], [8.449, 2.104, 19.144], [9.421, 2.161, 15.827], [1.115, 3.998, 22.248], [2.555, 3.997, 23.775], [4.996, 7.503, 23.722], [8.951, 5.748, 23.348], [0.949, 4.054, 20.134], [7.806, 3.998, 23.777], [2.228, 2.248, 21.961], [4.279, 2.334, 19.442], [4.66, 9.378, 19.503], [0.156, 0.552, 15.567], [5.213, 5.741, 19.626], [1.007, 9.022, 17.542], [2.556, 0.497, 23.775], [6.694, 6.872, 16.712], [5.965, 9.521, 17.897], [8.834, 4.805, 18.885], [7.478, 2.25, 21.961], [3.7, 5.748, 23.35], [3.701, 9.247, 23.348], [6.365, 4.0, 22.25], [7.927, 3.383, 16.428], [7.331, 3.619, 18.225], [7.321, 0.432, 18.423], [2.228, 9.248, 21.96], [9.288, 2.824, 13.959], [6.336, 0.148, 20.153], [9.212, 10.029, 18.452], [1.786, 5.363, 17.708], [5.663, 4.992, 17.712], [6.647, 7.136, 20.108], [3.686, 4.387, 19.813], [3.357, 4.223, 15.544], [10.399, 2.364, 19.534], [1.114, 0.498, 22.249], [8.952, 2.249, 23.35], [10.246, 4.004, 23.719], [10.2, 2.256, 21.764], [3.347, 9.192, 17.943], [7.806, 7.498, 23.774], [1.116, 7.499, 22.247], [8.951, 9.248, 23.349], [2.555, 7.497, 23.773], [10.2, 9.258, 21.763], [10.199, 5.757, 21.763], [0.192, 9.15, 19.53], [5.919, 2.074, 18.282], [6.411, 4.149, 20.15], [8.557, 6.204, 20.126], [2.228, 5.747, 21.96], [9.726, 9.672, 16.434], [6.365, 7.498, 22.249], [0.726, 0.59, 20.064], [6.365, 0.498, 22.248], [3.701, 0.517, 19.865], [7.478, 5.748, 21.962], [10.247, 7.504, 23.719], [1.236, 7.472, 20.16], [3.701, 2.248, 23.35], [4.95, 2.254, 21.766], [4.996, 4.003, 23.721], [4.996, 0.5, 23.721], [4.949, 5.757, 21.765], [8.173, 0.572, 16.46], [2.624, 8.301, 13.09], [2.349, 9.014, 17.101], [5.748, 4.753, 13.388], [2.71, 8.799, 15.741], [5.765, 5.95, 16.706], [2.518, 6.36, 14.873], [4.755, 6.111, 15.683], [9.321, 7.73, 19.392], [9.078, 5.718, 13.4], [8.7, 8.38, 15.287], [0.585, 3.488, 15.217], [6.34, 10.059, 14.242], [10.252, 5.024, 13.619], [9.592, 7.821, 14.429], [10.23, 3.777, 14.151], [3.478, 5.541, 15.392], [5.614, 8.633, 15.684], [3.816, 7.137, 19.512], [0.169, 2.599, 17.58]]}, "structure_after_r2SCAN": {"cell_angstrom": [10.5, 10.5, 29.0], "elements": "O Si O Si O O O Si Si Si Si O O O O O O O Si O O O O O O O O Si Si O O O Si Si Si Si O O O O O Si O Si Si O O Si O O O Si Si Si O O Si O O O O O O O O O O Si Si O O Si O O O Hf Hf O O O O Hf Hf O O Hf O O O Hf Hf O Hf O O O O O O Hf Hf Hf O Hf Hf O O O O O O O O O Hf Hf Hf O O O O Hf Hf O O O Hf O O Hf O Hf Hf O Hf O O O O Hf O O O O O O B Pm O B O O O B O O O O B B B Pm O O", "tags": "00011100100010000111001100100010110000110000111000011111110011111011111012211122112222122111112111222211121111111112222122222211112121212212222211111111111111111111", "positions_angstrom": [[5.39, 8.342, 5.857], [2.246, 3.444, 5.94], [2.34, 6.485, 7.924], [2.079, 8.887, 11.649], [9.153, 5.191, 10.712], [7.157, 8.882, 11.954], [1.194, 2.421, 5.223], [0.856, 8.887, 6.439], [7.706, 4.808, 10.138], [4.861, 2.137, 6.555], [2.404, 6.354, 6.295], [0.125, 1.775, 7.548], [9.354, 9.901, 10.506], [1.341, 10.381, 6.001], [5.27, 7.155, 8.172], [6.27, 3.005, 6.567], [5.158, 4.375, 8.415], [3.14, 3.872, 9.844], [1.78, 1.323, 11.202], [5.749, 7.017, 13.055], [3.773, 2.955, 5.648], [7.704, 4.504, 8.451], [8.864, 10.364, 13.093], [0.723, 7.665, 14.688], [3.962, 6.274, 5.927], [1.108, 8.76, 8.036], [2.291, 8.059, 10.266], [6.443, 4.4, 7.42], [5.823, 9.786, 6.47], [7.312, 9.922, 5.881], [7.225, 0.801, 9.83], [1.628, 7.661, 5.7], [2.312, 7.498, 14.329], [6.617, 1.874, 10.863], [0.986, 2.712, 8.528], [5.941, 8.342, 9.028], [6.418, 5.698, 6.428], [5.719, 9.681, 8.099], [2.612, 10.419, 11.419], [0.537, 9.005, 12.158], [4.353, 1.982, 8.106], [0.433, 1.247, 6.044], [5.031, 0.62, 5.997], [8.786, 10.09, 6.434], [9.985, 10.219, 11.942], [5.26, 8.14, 10.491], [3.89, 4.77, 12.215], [1.553, 7.498, 8.938], [9.752, 8.802, 6.171], [9.444, 0.815, 5.582], [1.853, 4.984, 5.605], [2.718, 4.102, 11.409], [0.167, 5.178, 10.164], [6.276, 7.535, 11.633], [0.311, 1.084, 11.813], [2.396, 2.595, 11.98], [7.233, 10.186, 12.958], [6.769, 6.013, 10.878], [0.121, 3.906, 9.175], [8.699, 10.322, 8.049], [7.521, 8.479, 9.343], [7.294, 3.398, 10.908], [9.466, 6.833, 13.17], [0.3, 6.61, 9.435], [1.617, 1.691, 9.629], [2.088, 3.343, 7.539], [1.334, 4.976, 11.259], [8.153, 10.0, 9.484], [4.419, 3.154, 9.214], [5.125, 2.357, 10.461], [6.677, 1.119, 12.293], [5.295, 6.881, 6.57], [3.554, 2.027, 17.683], [8.289, -0.047, 23.507], [7.96, 8.703, 21.694], [2.604, 5.184, 19.298], [2.369, 3.108, 16.528], [8.068, 4.923, 13.439], [10.729, -0.042, 23.456], [5.432, 8.709, 21.498], [8.946, 1.711, 18.909], [9.914, 1.724, 15.522], [1.598, 3.453, 21.983], [3.038, 3.452, 23.509], [5.479, 6.958, 23.456], [9.434, 5.203, 23.083], [1.413, 3.494, 19.859], [8.288, 3.453, 23.511], [2.711, 1.703, 21.695], [4.829, 1.84, 19.144], [5.241, 8.872, 19.214], [0.65, 0.105, 15.245], [5.677, 5.227, 19.356], [1.595, 8.612, 17.366], [3.039, -0.048, 23.509], [6.981, 6.567, 16.456], [6.525, 9.078, 17.632], [9.227, 4.454, 18.598], [7.961, 1.704, 21.696], [4.183, 5.202, 23.084], [4.184, 8.701, 23.082], [6.848, 3.454, 21.984], [8.486, 2.95, 16.204], [7.806, 3.185, 17.942], [7.855, -0.006, 18.153], [2.711, 8.703, 21.694], [9.693, 2.537, 13.725], [6.864, -0.353, 19.9], [9.796, 9.679, 18.257], [2.269, 4.833, 17.439], [6.128, 4.565, 17.406], [7.115, 6.624, 19.862], [4.152, 3.872, 19.547], [3.726, 3.84, 15.199], [10.903, 1.788, 19.255], [1.597, -0.047, 21.983], [9.434, 1.704, 23.084], [10.729, 3.458, 23.453], [10.683, 1.71, 21.499], [4.023, 8.607, 17.516], [8.289, 6.953, 23.508], [1.598, 6.953, 21.981], [9.434, 8.703, 23.083], [3.038, 6.952, 23.507], [10.682, 8.712, 21.497], [10.682, 5.212, 21.497], [0.698, 8.65, 19.293], [6.453, 1.585, 17.975], [6.79, 3.561, 19.873], [9.072, 5.799, 19.872], [2.711, 5.202, 21.694], [10.256, 9.266, 16.219], [6.848, 6.953, 21.983], [1.286, 0.055, 19.845], [6.848, -0.048, 21.982], [4.25, -0.009, 19.5], [7.961, 5.202, 21.697], [10.73, 6.958, 23.454], [1.661, 6.905, 19.896], [4.184, 1.702, 23.085], [5.433, 1.709, 21.5], [5.478, 3.457, 23.456], [5.479, -0.045, 23.455], [5.432, 5.212, 21.499], [8.722, 0.169, 16.262], [2.76, 8.056, 12.883], [2.881, 8.562, 16.832], [5.937, 4.766, 13.073], [3.083, 8.434, 15.443], [6.119, 5.589, 16.447], [2.82, 6.001, 14.652], [5.055, 5.747, 15.466], [9.752, 7.321, 19.044], [9.275, 5.457, 13.37], [9.018, 8.154, 15.095], [0.974, 3.181, 15.014], [6.444, 9.938, 14.299], [10.475, 4.82, 13.623], [9.856, 7.527, 14.248], [10.557, 3.531, 14.014], [3.791, 5.171, 15.137], [5.781, 8.282, 15.544], [4.278, 6.608, 19.253], [0.708, 2.056, 17.316]]}, "notes_on_the_results": {"known_limit": "Where our DFT code holds a lanthanide's 4f shell in the core, it uses pslibrary's PAW files with an added f projector. That projector was set by agreement with VASP, so a repeat in VASP isn't wholly independent. "}, "run_times": ["melt and quench of 2 cells with the learned potential PET-MAD, 64 runs (164 atoms): 3,337 to 7,454 s each on 4 vCPUs (AMD EPYC).", "r²SCAN relaxation in our DFT code, 128 runs (164 atoms): 127 to 736 s each on 16 vCPUs (AMD EPYC, Intel Xeon).", "HSE06 single point in our DFT code, 4 runs (164 atoms): 388 to 731 s each on 16 vCPUs (AMD EPYC, Intel Xeon)."]}